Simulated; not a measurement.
{"formula": "TiGeSi", "space_group": "C2/c", "property": "core-level shift in X-ray photoemission", "of": {"line": "Ge 3d", "reference": "germanium, in space group 227"}, "method": {"name": "r²SCAN without spin–orbit coupling, with a core electron lifted to the Fermi level on one atom in a supercell of 30 atoms, and the valence electrons relaxed (ΔSCF). Our own script subtracts the reference crystal's result", "program": "VASP 6.6.1, with our DFT code and pydefect 0.10.1 for a charged supercell's images", "known_error": "In our tests on 43 lines of metals it missed the measured shifts by 0.3 eV on average, and Pd's and Pt's in intermetallics were about 0.6 too high."}, "notes": ["The reference is counted from its valence band's top, so the shift is higher than it would be from its Fermi level, by up to its gap. The reference's hole is corrected for its periodic images, and that is subtracted with it.", "A positive shift is a higher binding energy than the reference's. The initial-state part is from the level's depth in the ground state, and the screening part is positive where the hole is screened less well than in the reference. Satellites, vibrations and surfaces are left out.", "The level's depth is from the crystal's own cell, and the screening part from two runs of the supercell with the same settings, with the hole and without. There the hole's atom is a species of its own, and the others may have softer PAW files.", "The reference was calculated at its measured structure."], "values": {"binding_energy_from_the_fermi_level_eV": 28.69, "binding_energy_shift_eV": -0.67, "initial_state_part_eV": -0.34, "screening_part_eV": -0.33, "counted_from": "the Fermi level", "reference_counted_from": "the valence band's top"}, "structure": {"cell": {"a": 4.901, "b": 8.438, "c": 4.963, "beta": 119.43}, "sites": [["Ti", "4e", 0, 0.1237, 0.25], ["Ge", "4e", 0, 0.7927, 0.25], ["Si", "4e", 0, 0.4634, 0.25]], "relaxed_in": "r²SCAN", "starting_structure": "an ordered model of a disordered alloy, made by putting other elements into a structure from the Materials Project or the Crystallography Open Database and relaxing it with the learned potential PET-OMat"}, "ground_state": {"method": "r²SCAN", "program": "our DFT code", "energy_above_hull_meV_per_atom": 96, "magnetic_order": "none"}, "notes_on_the_results": {"notes": ["The remaining notes are on the crystal's structure and ground state.", "Another structure of this formula, one from Alexandria in space group Cmcm, lies 40 meV per atom below the crystal."]}, "run_times": {"this_property": ["Our DFT code, r²SCAN DFPT permittivity and Born charges with their ground state (2 atoms, 9×9×9 k-mesh, further k-points of its own for the field's response): 6 s on 4 vCPUs (AMD EPYC).", "pydefect, image-charge correction: 3 s on 4 vCPUs (AMD EPYC).", "Its runs, timed or not, include those on its reference."]}}